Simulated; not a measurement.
{"formula": "K2LaNb5O15", "space_group": "P4/mbm", "property": "effective masses", "method": {"name": "r²SCAN without spin–orbit coupling or phonons, as the bare bands' conductivity masses, averaged over each edge's carriers at 300 K", "program": "The DFT code and BoltzTraP2 26.3.1", "known_error": "We have no test on bands as narrow as its holes', whose masses depend strongly on the functional, and whose real carriers often hop as small polarons, while in our tests the electrons' masses of 12 semiconductors were 8% off HSE06's."}, "notes": ["A carrier's mass is the harmonic mean over directions.", "The distance to the next band is the least at one k-point, among the states within 0.1 eV of the edge.", "Coordinates of k are in the reciprocal axes of the conventional cell.", "The remaining notes are on the crystal's structure and ground state.", "The gap in r²SCAN is typically 20 to 30% too narrow, by our tests."], "structure": {"cell": {"a": 12.624, "c": 3.919}, "sites": [["K", "4g", 0.1709, 0.6709, 0], ["La", "2a", 0, 0, 0], ["Nb", "2c", 0, 0.5, 0.5], ["Nb", "8j", 0.0762, 0.2146, 0.5], ["O", "2d", 0, 0.5, 0], ["O", "4h", 0.2839, 0.7839, 0.5], ["O", "8i", 0.0789, 0.1936, 0], ["O", "8j", 0.0016, 0.6571, 0.5], ["O", "8j", 0.0606, 0.8664, 0.5]], "relaxed_in": "r²SCAN", "starting_structure": "a calculated one from the Materials Project"}, "values": {"electron_mass_mₑ": 1.1, "electron_masses_by_direction_mₑ": {"in the ab plane": 2.9, "along c": 0.47}, "electron_density_of_states_mass_mₑ": 2.8, "effective_density_of_conduction_states_at_300_K_per_cm3": 1.2e+20, "conduction_bottom_at": "near k = (0.22, 0.22, 0)", "distance_to_the_next_conduction_band_eV": 0.0, "hole_mass_mₑ": 3.3, "hole_masses_by_direction_mₑ": {"in the ab plane": 8.4, "along c": 1.5}, "hole_density_of_states_mass_mₑ": 5.6, "effective_density_of_valence_states_at_300_K_per_cm3": 3.3e+20, "valence_top_at": "near k = (0.33, 0.33, 0.5)", "distance_to_the_next_valence_band_eV": 0.0}, "ground_state": {"method": "r²SCAN", "program": "dft", "energy_above_hull_meV_per_atom": 0, "magnetic_order": "none"}, "run_times": {"this_property": ["r²SCAN single point with band energies, 6 runs (46 atoms, 16 k-points): from 16 s (bands at 21 k-points) to 2.0 min (bands at 320 k-points) on 16 vCPUs (AMD EPYC), summing to 5.5 min.", "r²SCAN single point with band energies (46 atoms, 16 k-points, bands at 2 k-points): 22 s on 4 vCPUs (AMD EPYC).", "BoltzTraP2, band interpolation and Boltzmann transport (46 atoms, 18 bands, 289 irreducible k-points): 9 s on 4 vCPUs (Intel Xeon).", "Together these used 89 vCPU-minutes."]}}